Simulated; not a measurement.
{"defect": "Al in place of Si", "place": "1.3 Å into the amorphous SiO₂ from interface 2, the N face, (000-1), of Al₀.₂₅Ga₀.₇₅N under SiO₂", "stack": "SiO₂ on the polar faces of Al₀.₂₅Ga₀.₇₅N", "series": ["Al on the Si site of amorphous SiO₂ in a stack of SiO₂ on the polar faces of Al₀.₂₅Ga₀.₇₅N, by its depth at interface 2, the N face, (000-1), of Al₀.₂₅Ga₀.₇₅N under SiO₂"], "model": "The clean cell has 266 atoms and is 11.5 × 11.5 Å in the plane. It repeats 12 Å of Al₀.₂₅Ga₀.₇₅N and 13 Å of amorphous SiO₂, with no vacuum. In the plane the Al₀.₂₅Ga₀.₇₅N has r²SCAN's lattice constant of GaN (a = 3.184 Å). About a quarter of each plane's cations are Al, at random, but its band edges are an ordered alloy's. The film is one small, fully bonded network of about 2.3 g/cm³, which stands in for the glass. Interface 1 has nine Ga–O and three Al–O bonds to the film. Interface 2 has seven N–Si and four N–Ga bonds to the film, with four Ga atoms in the film beside it. Both faces' bonding was chosen by counting electrons, to fill every bond and to offset the crystal's polarisation. The cell has one threefold Al atom and three threefold O atoms. The cell began with the bonds of a model of SiO₂ on the polar faces of GaN. That is one of 48 networks that were annealed by switching bonds under a model of springs, with six H atoms on chosen sorts of site. The learned potential PET-MAD relaxed the lowest, and r²SCAN chose among eight for a low energy, a clean gap, a small field in the channel and a usual density. The cell was aged until 47 anneals and pushes with PET-MAD proposed nothing that r²SCAN put 0.01 eV lower. r²SCAN then relaxed its atoms and its period. A real interface has many local structures, and this is only one.", "method": "Plane-wave PAW DFT in our DFT code, with waves that fade out about a cutoff of 510 eV and end at 561, the one k-point (¼, ¼, ¼) and 0.01 eV of Gaussian smearing. The meta-GGA r²SCAN and the screened hybrid HSE06 each relaxed all the atoms, at a fixed lattice. The learned potential PET-MAD, which knows no charge, relaxed 42 starts near this site and proposed 10 forms. Rough neutral single points, and then the relaxed states' orbitals, suggested which charges could be stable with the Fermi level between about -0.9 and 5.3 eV on HSE06's scale below. No charge past ±4 was tried, nor past ±2 in a cell that differs from the clean one only by an O atom or an added H. r²SCAN relaxed the likeliest forms, and some that were built by rule, with the charge +1, 0 or −1. In each charge that it held, it also relaxed any new form among the lowest two that another learned potential found from those forms and 32 or more distortions. That search had two rounds, whose starts and forms are counted together, repeats included. The second had more and other distortions, and handed up to twice as many forms to r²SCAN. HSE06 relaxed the lowest of them and further starts, with the charge +1, 0 or −1. Each charge's lowest state was then solved again, in every functional, with a free spin and a search for lower electronic states. A charge counts only if it stays at the defect. Its periodic images are removed by this study's own solution of Komsa and Pasquarello's model, with a Gaussian charge and a fitted dipole between layers of calculated permittivity, lined up at the far atoms. As a check, HSE06 relaxed each state again in a cell of twice the area, without that search. A layer's band edges are calculated apart, in the same functional on a k-mesh, and lined up by the potential at its inner atoms. They are the bulk material's, and lack a thin layer's confinement, though a monolayer's are those of the lone sheet. A crystal's have r²SCAN's shift from spin–orbit coupling, which nothing else has, and a glass's lie in the tails of its bands. No energy has vibrations or temperature.", "known_errors": "Against 10 measured levels of dangling bonds at Si and SiC under SiO₂, HSE06 was 0.58 eV off on average (28% of the gap). That failed our check, as it did no better between like cases than predicting no change. On Si its +1/0 levels were on average 0.31 eV too low (28%), and its 0/−1 levels 0.13 eV too high (12%). On SiC those of a C adatom over a second-layer C, which may not be the measured centre, were 2.01 eV too high (62%). On the hollow site, which was tried afterwards, its +1/0 level was 0.43 eV too low (13%), and its 0/−1 level 0.92 eV too high (28%). Against 46 measured levels of main-group defects in bulk crystals, placed in the middle of such stacks' channels, HSE06 gave a value for 43, and was 0.13 eV off on average (7% of the gap). That missed our marks, but beat predicting no change between like cases. Against 24 measured levels of transition metals placed likewise, HSE06 was 0.18 eV off on average (13% of the gap). That passed our check. Against 9 measured levels in insulators, which are less surely assigned, HSE06 gave a value for 7, and was 0.54 eV off on average (8% of the insulator's calculated gap), mostly too low. That missed our marks, but beat predicting no change between like cases. Against 36 measured valence offsets at insulators, HSE06 was 0.73 eV off on average (36% of their size), mostly too low. That missed our marks, but beat predicting no change between like cases. HSE06's isotropic hyperfine couplings were a median of 22% from 9 measured ones. That missed our marks, but beat predicting no change between like cases. This stack's HSE06 barrier for holes from Al₀.₂₅Ga₀.₇₅N into amorphous SiO₂, at its (0001) face, is 2.27 eV (70%) under one laboratory's measurement. A 4×4 k-mesh moved r²SCAN's formation energies of seven defects by up to 0.03 eV (about 1%) in a stack on Si that is 12 Å wide, and a Si vacancy's by 0.18 eV (about 5%) in one of 11 Å. The search for forms had one round unless the method says two, and it can miss a lower one, above all in a glass. After one round, a harder search put some charge over 0.1 eV lower in r²SCAN in 18 of 70 random defects, by 0.55 eV on average (19% of those formation energies) and up to 1.3. After two, a third round did so in 8 of 50 others, by 0.47 eV on average (23% of those formation energies) and up to 1.0. A state with fewer than two unpaired electrons had our DFT code's light search for lower electronic states, and its standard one lowered none of 180 such states. In 139 defects, VASP's r²SCAN levels on the same structures differed by 0.02 eV on average (0.8% of the first layer's HSE06 gap).", "notes": ["In HSE06's charge +1 the stack's own anions have bonded to each other (O160–O249), which takes two holes. A level that makes such a bond may be the stack's own, and the search reaches it beside only some defects.", "The defect may have further levels in its own layer's wider gap, since a charge whose orbital lies in the bands of Al₀.₂₅Ga₀.₇₅N can't be kept on it here."], "conventions": "Edges, levels and orbitals count from each functional's own valence edge of Al₀.₂₅Ga₀.₇₅N, where that layer comes nearest to the defect. A formation energy has the Fermi level there, and exchanges atoms with fcc Al and Si. A solid element has its r²SCAN structure, a dense k-mesh, and no spin unless it's Cr, Mn, Fe, Co or Ni. A hybrid's energy for a metal is a doubtful zero, as the program often warned there of an unstable state, and its search lowered Co and Ni by 0.1 to 0.3 eV an atom. Atoms keep their numbers in the clean stack. The near atoms' places count from the defect's centre, with z across the layers. Each is at its periodic image nearest that, so a bond may cross the cell's edge. An IAO charge is an atom's charge in our DFT code's intrinsic atomic orbitals. A distortion includes any shift of whole layers against each other, which so small a cell can exaggerate.", "the_site_in_the_clean_stack_in_HSE06": {"atoms": [{"atom": "Si206", "bonds_angstrom": ["O 1.554", "O 1.626", "O 1.646", "N 1.782"], "bond_angles_degrees": [103.5, 105.2, 105.7, 113.1, 114.3, 114.9], "iao_charge": 1.72}]}, "band_edges_eV": {"HSE06": {"Al₀.₂₅Ga₀.₇₅N": {"valence": 0.0, "conduction": 3.72}, "amorphous SiO₂": {"valence": -0.86, "conduction": 6.61}}, "HISS": {"Al₀.₂₅Ga₀.₇₅N": {"valence": 0.0, "conduction": 4.6}, "amorphous SiO₂": {"valence": -1.07, "conduction": 7.47}}, "TASK": {"Al₀.₂₅Ga₀.₇₅N": {"valence": 0.0, "conduction": 3.68}, "amorphous SiO₂": {"valence": -0.69, "conduction": 7.8}}, "r²SCAN": {"Al₀.₂₅Ga₀.₇₅N": {"valence": 0.0, "conduction": 2.9}, "amorphous SiO₂": {"valence": -0.57, "conduction": 5.79}}, "G₀W₀ from HSE06, in the bulk crystal, on HSE06's scale, with no like correction to the defect's levels": {"known_error": "G₀W₀'s edges aren't shown to be better than the hybrids'. It has no vertex terms or vibrations, its gap of Si is 1.41 eV, or 26% over the 1.12 measured at room temperature, and a start from r²SCAN made seven crystals' gaps 6 to 15% narrower.", "Al₀.₂₅Ga₀.₇₅N": {"valence": -0.83, "conduction": 3.65}}}, "lowest held charges as the Fermi level rises through the gap of Al₀.₂₅Ga₀.₇₅N": {"HSE06": ["+1", "0", "−1"], "HISS": ["+1", "−1"], "TASK": ["−1"], "r²SCAN": ["0", "−1"]}, "charge_transition_levels": [{"charges": "+1/0", "eV": {"HSE06": 0.77, "HISS": 1.22, "TASK": -0.28}, "against Al₀.₂₅Ga₀.₇₅N": {"in the gap": ["HSE06", "HISS"], "under the valence edge": ["TASK"]}, "in_HSE06": {"both_charges_can_be_the_lowest": true, "mass_weighted_distortion_angstrom_root_u": 12.4, "that without the shift of the whole Al₀.₂₅Ga₀.₇₅N against the rest": 10.7, "note": "The two charges differ in their bonds, so the distortion and any relaxation energy include that rebonding, which may have a barrier.", "from the edges of Al₀.₂₅Ga₀.₇₅N, eV": {"over_valence": 0.77, "under_conduction": 2.95}, "from the edges of amorphous SiO₂, eV": {"over_valence": 1.63, "under_conduction": 5.85}, "eV in a cell of twice the area": 0.83}}, {"charges": "0/−1", "eV": {"HSE06": 0.81, "HISS": 1.01, "TASK": -0.09, "r²SCAN": 0.36}, "against Al₀.₂₅Ga₀.₇₅N": {"in the gap": ["HSE06", "HISS", "r²SCAN"], "under the valence edge": ["TASK"]}, "in_HSE06": {"both_charges_can_be_the_lowest": true, "mass_weighted_distortion_angstrom_root_u": 11.0, "that without the shift of the whole Al₀.₂₅Ga₀.₇₅N against the rest": 9.9, "note": "The two charges differ in their bonds, so the distortion and any relaxation energy include that rebonding, which may have a barrier.", "from the edges of Al₀.₂₅Ga₀.₇₅N, eV": {"over_valence": 0.81, "under_conduction": 2.91}, "from the edges of amorphous SiO₂, eV": {"over_valence": 1.67, "under_conduction": 5.8}, "at the fixed atoms of charge 0": {"vertical_level_eV": 2.75, "relaxation_energy_eV": 1.93}, "eV in a cell of twice the area": 0.85}}], "U = E(q+1) + E(q−1) − 2E(q), in eV, by q": {"0": {"HSE06": 0.05, "HISS": -0.21, "TASK": 0.19}}, "charge_states": [{"charge": "+1", "formation_energy_eV": {"HSE06": 0.65, "HISS": 0.23}, "in_HSE06": {"net_spin_moment_mu_B": 0, "atoms": [{"atom": "Al267", "bonds_angstrom": {"O251": 1.808, "O160": 1.936, "O170": 1.94, "N11": 1.97, "O246": 1.97}, "iao_charge": 1.33}, {"atom": "Ga137", "bonds_angstrom": {"N124": 1.87, "N132": 1.89, "N121": 1.922}, "bond_angles_degrees": [111.3, 114.0, 121.8], "iao_charge": 1.0, "iao_charge_in_the_clean_stack": 0.98}, {"atom": "O151", "bonds_angstrom": {"Si191": 1.604, "Ga140": 1.834}, "bond_angles_degrees": [136.6], "iao_charge": -0.86, "iao_charge_in_the_clean_stack": -0.82}, {"atom": "Ga142", "bonds_angstrom": {"N135": 1.89, "N121": 1.902, "N126": 1.905}, "bond_angles_degrees": [113.9, 114.7, 117.5], "iao_charge": 1.01, "iao_charge_in_the_clean_stack": 0.99}, {"atom": "O154", "bonds_angstrom": {"Si178": 1.638, "Al144": 1.793}, "bond_angles_degrees": [136.4], "iao_charge": -0.92, "iao_charge_in_the_clean_stack": -0.86}, {"atom": "Si179", "bonds_angstrom": {"O164": 1.589, "O216": 1.63, "O246": 1.673, "N6": 1.757}, "bond_angles_degrees": [95.4, 102.3, 105.9, 113.1, 117.8, 121.7], "iao_charge": 1.71, "iao_charge_in_the_clean_stack": 1.71}, {"atom": "O249", "bonds_angstrom": {"O160": 1.444, "Si183": 1.695}, "bond_angles_degrees": [132.9], "iao_charge": -0.46, "iao_charge_in_the_clean_stack": -0.89}], "new_bonds_angstrom": {"N11–Al267": 1.97, "O160–O249": 1.44, "O160–Al267": 1.94, "Ga169–O251": 2.16, "O170–Al267": 1.94, "Si179–O246": 1.67, "O246–Al267": 1.97, "O251–Al267": 1.81}, "broken_bonds_angstrom": {"Ga137–O151": 2.79, "Ga142–O154": 2.76, "Si179–O249": 2.79}, "largest_move_of_a_host_atom_angstrom": {"within 5 Å": 1.04, "beyond": 0.73}, "included_correction_for_periodic_images_eV": 0.14, "near_atoms_angstrom": {"Al267": [-0.07, 0.05, -0.09], "O251": [1.47, -0.84, -0.41], "N11": [0.1, 0.36, 1.85], "O170": [-0.67, -1.78, -0.36], "O160": [-0.41, 1.68, -1.07], "O246": [-2.04, 0.06, 0.06], "O255": [2.27, 1.38, -0.16], "Si209": [-2.14, -1.61, 0.28], "O249": [-1.59, 1.45, -1.88], "Si192": [2.87, -0.13, 0.0], "Al23": [-0.27, -1.35, 2.62], "Ga169": [0.91, -2.88, 0.01], "Ga24": [-1.18, 1.67, 2.55], "Ga27": [1.86, 0.92, 2.54], "N5": [-2.04, -1.83, 2.02], "Ga157": [-0.31, 3.43, -0.16], "Si179": [-3.28, 1.16, 0.32], "N6": [-3.07, 1.22, 2.07], "O216": [-3.14, 2.72, -0.1], "Si183": [-2.31, 2.32, -3.13], "O164": [-4.59, 0.47, -0.25], "Si178": [-2.81, 2.45, -8.86], "Si191": [-0.62, -4.4, -8.97], "O154": [-3.09, 2.61, -10.47], "O151": [-0.76, -4.66, -10.55], "Al144": [-2.16, 2.39, -11.98], "N126": [-2.91, 1.16, 12.13], "Ga140": [-0.26, -3.81, -12.09], "N132": [-0.72, 3.47, 12.25], "N124": [-1.15, -4.84, 12.06], "N121": [-3.75, 4.3, 12.15], "N135": [5.5, 2.03, 12.25], "Ga142": [-5.05, 3.12, -12.34], "Ga137": [-2.83, 5.48, -12.38]}}, "change of HSE06's formation energy in a cell of twice the area, eV": -0.09}, {"charge": "0", "formation_energy_eV": {"HSE06": 1.42, "HISS": 1.45, "r²SCAN": 1.29}, "in_HSE06": {"net_spin_moment_mu_B": 1, "atoms": [{"atom": "Al267", "bonds_angstrom": {"O251": 1.777, "O160": 1.828, "O246": 1.892, "N11": 1.957, "O170": 1.974}, "iao_charge": 1.31}, {"atom": "O160", "bonds_angstrom": {"Al267": 1.828, "Ga157": 1.915}, "bond_angles_degrees": [134.6], "iao_charge": -0.43, "iao_charge_in_the_clean_stack": -0.87}], "new_bonds_angstrom": {"N11–Al267": 1.96, "O160–Al267": 1.83, "Ga169–O251": 2.24, "O170–Al267": 1.97, "Si179–O246": 1.79, "O246–Al267": 1.89, "O251–Al267": 1.78}, "largest_move_of_a_host_atom_angstrom": {"within 5 Å": 0.87, "beyond": 0.22}, "hirshfeld_spins": {"O160": 0.79}, "hyperfine_couplings_MHz": [{"atom": "O160", "isotope": "O-17", "isotropic": -60.1, "principal_values": [-325.8, 71.0, 74.5]}, {"atom": "O249", "isotope": "O-17", "isotropic": -56.1, "principal_values": [-91.5, -38.5, -38.4]}, {"atom": "Ga157", "isotope": "Ga-69", "isotropic": -68.6, "principal_values": [-71.7, -68.3, -65.7]}, {"atom": "O255", "isotope": "O-17", "isotropic": -21.5, "principal_values": [-36.9, -13.9, -13.7]}], "localised_orbitals": [{"eV": 2.05, "spin": "down", "filling": 0.0, "share_on_the_near_atoms": 0.95, "largest_shares": {"O160": 0.75}}], "included_correction_for_periodic_images_eV": 0.0, "near_atoms_angstrom": {"Al267": [0.0, 0.0, 0.0], "O251": [1.55, -0.79, -0.36], "O160": [0.01, 1.64, -0.8], "O246": [-1.89, 0.0, -0.03], "N11": [0.2, 0.35, 1.92], "O170": [-0.55, -1.87, -0.33], "Si209": [-2.03, -1.64, 0.27], "O255": [2.45, 1.43, -0.14], "Si192": [2.95, -0.11, 0.01], "Al23": [-0.19, -1.35, 2.65], "Ga169": [0.97, -2.93, 0.03], "Ga24": [-1.1, 1.69, 2.5], "O249": [-2.27, 1.88, -1.45], "N5": [-1.95, -1.8, 2.02], "Ga27": [1.96, 0.94, 2.55], "Si179": [-3.14, 1.27, -0.08], "Ga157": [-0.13, 3.45, -0.17]}}, "change of HSE06's formation energy in a cell of twice the area, eV": -0.03}, {"charge": "−1", "formation_energy_eV": {"HSE06": 2.23, "HISS": 2.46, "r²SCAN": 1.65}, "in_HSE06": {"net_spin_moment_mu_B": 0, "atoms": [{"atom": "Al267", "bonds_angstrom": {"O160": 1.686, "O251": 1.814, "O170": 1.908, "N11": 1.94}, "bond_angles_degrees": [77.5, 102.3, 106.6, 109.4, 125.5, 129.9], "iao_charge": 1.3}, {"atom": "N6", "bonds_angstrom": {"Al22": 1.795, "Ga21": 1.859, "Ga24": 1.876, "Al51": 2.171}, "bond_angles_degrees": [89.1, 90.1, 93.1, 119.2, 119.4, 121.3], "iao_charge": -1.01, "iao_charge_in_the_clean_stack": -0.93}, {"atom": "Si179", "bonds_angstrom": {"O249": 1.604, "O164": 1.604, "O216": 1.636, "O246": 1.647}, "bond_angles_degrees": [104.3, 104.7, 106.6, 112.3, 113.0, 116.0], "iao_charge": 1.81, "iao_charge_in_the_clean_stack": 1.71}], "new_bonds_angstrom": {"N6–Al51": 2.17, "N11–Al267": 1.94, "O160–Al267": 1.69, "Ga169–O251": 2.1, "O170–Al267": 1.91, "Si179–O246": 1.65, "O251–Al267": 1.81}, "broken_bonds_angstrom": {"N6–Si179": 3.35}, "largest_move_of_a_host_atom_angstrom": {"within 5 Å": 1.17, "beyond": 0.72}, "included_correction_for_periodic_images_eV": 0.04, "near_atoms_angstrom": {"Al267": [0.19, 0.17, 0.06], "O170": [-0.56, -1.55, -0.28], "O160": [-0.17, 1.66, -0.63], "O251": [1.66, -0.84, -0.3], "N11": [0.29, 0.36, 1.99], "O246": [-2.22, 0.16, 0.24], "Si209": [-2.06, -1.48, 0.35], "O255": [2.54, 1.4, -0.09], "Ga169": [0.96, -2.8, 0.04], "Al23": [-0.15, -1.33, 2.69], "Si192": [3.06, -0.12, 0.03], "Ga24": [-0.99, 1.71, 2.6], "N5": [-1.9, -1.8, 2.07], "Ga157": [-0.08, 3.38, -0.18], "Ga27": [2.04, 0.94, 2.6], "Si179": [-3.23, 1.17, -0.59], "O249": [-2.54, 1.42, -2.02], "N6": [-2.8, 1.25, 2.73], "O216": [-3.33, 2.66, 0.09], "Ga21": [-3.28, -0.55, 2.75], "O164": [-4.64, 0.41, -0.61], "Al22": [-4.09, 2.5, 2.77], "Al51": [-2.76, 1.23, 4.9]}}, "change of HSE06's formation energy in a cell of twice the area, eV": 0.01}], "to_add_to_HSE06's_formation_energies_eV": {"with Si from amorphous SiO₂ that is in equilibrium with the element O": -8.58}, "charges_tried_and_not_held": {"r²SCAN": {"+1": "a hole lay in the stack's own filled states, wholly or in part"}}, "agreement_of_the_functionals": {"formation_energies_of_one_sign": "3 of 3"}, "run_times": ["r²SCAN relaxation in our DFT code (266 atoms): 43 s on 16 vCPUs (AMD EPYC).", "search of the defect's forms with the learned potential PET-MAD, 2 runs (266 atoms): 202 to 437 s each on 16 vCPUs (AMD EPYC).", "r²SCAN single point with a search for lower states in our DFT code (266 atoms): 146 s on 16 vCPUs (AMD EPYC).", "r²SCAN rough single points on the proposed forms in our DFT code, 2 runs (266 atoms): 57 to 201 s each on 16 vCPUs (AMD EPYC 9755).", "r²SCAN relaxation in our DFT code, 16 runs (266 atoms): 12 to 41 s each on one H100.", "relaxations with a learned potential, and not DFT, 4 runs (266 atoms): 9 to 12 s each on one shared H100.", "r²SCAN single point with a search for lower states in our DFT code, 2 runs (266 atoms): 12 to 16 s each on one H100.", "HSE06 relaxation in our DFT code, 7 runs (266 to 532 atoms): 17 to 102 s each on one H100.", "HSE06 single point with a search for lower states in our DFT code (266 atoms): 35 s on one H200.", "HSE06 single point with a search for lower states in our DFT code, 4 runs (266 atoms): 38 to 46 s each on one H100.", "HISS single point with a search for lower states in our DFT code, 4 runs (266 atoms): 52 to 73 s each on one H100.", "TASK single point with a search for lower states in our DFT code, 3 runs (266 atoms): 15 to 20 s each on one H100.", "TASK single point with a search for lower states in our DFT code (266 atoms): 122 s on 16 vCPUs (AMD EPYC).", "HSE06 relaxation in our DFT code (532 atoms): 41 s on one H200."]}